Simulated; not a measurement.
{"formula": "ScPSe3S", "space_group": "P-1", "property": "point defect", "of": {"defect": "Zr on Sc's site"}, "method": {"name": "HSE06 supercell at one k-point, with the atoms held where r²SCAN+rVV10 left them after a search in PBEsol, and corrected for its size", "program": "VASP 6.6.1, with our DFT code for the band gap and the permittivities, and pydefect 0.10.1 for the correction"}, "notes": ["Charges from +1 to −1 were calculated, in a supercell of 48 atoms whose images lie 10.5 Å apart. There, at one mean-value k-point, away from Γ, VASP relaxed ten defect structures with PBEsol, and then, with r²SCAN+rVV10, the best at each charge that the defect held. A relaxation stops, often at its first step in the second functional, once it is predicted to gain under 4 meV more in the first or 8 meV in the second, and that gain is counted. One that runs out of steps may have up to 50 meV left. The size correction (after Kumagai and Oba) uses a static permittivity of 5.7 to 13.4 by axis.", "Only the nearest neighbours are listed, so longer bonds may be left out.", "The remaining notes are on the crystal's structure and ground state.", "The gap in r²SCAN+rVV10 is typically 20 to 30% too narrow, by our tests."], "caution": "Some of these results are doubtful; see the notes after them.", "structure": {"cell": {"a": 6.499, "b": 6.728, "c": 6.955, "alpha": 84.63, "beta": 89.45, "gamma": 78.54}, "sites": [["Sc", "2i", 0.2114, 0.1869, 0.0653], ["P", "2i", 0.3133, 0.7764, 0.8094], ["Se", "2i", 0.0642, 0.0531, 0.7401], ["Se", "2i", 0.119, 0.5439, 0.787], ["Se", "2i", 0.4127, 0.2636, 0.374], ["S", "2i", 0.4138, 0.7886, 0.0874]], "relaxed_in": "r²SCAN+rVV10", "starting_structure": "a calculated one from the Open Quantum Materials Database"}, "values": {"host_band_gap_eV": 2.0, "stable_charges": [1, 0], "further_charges_may_be_stable": true, "transition_levels": [{"charges": "+1/0", "above_valence_band_eV": 1.53, "below_conduction_band_eV": 0.47}]}, "ground_state": {"method": "r²SCAN+rVV10", "program": "our DFT code", "energy_above_hull_meV_per_atom": 5, "magnetic_order": "none"}, "notes_on_the_results": {"notes": ["VASP then ran HSE06 on three of the defect's structures and on the perfect cell, with the atoms held. Those are the states that were stable in r²SCAN or might become so, with any other spin that lay lowest in PBEsol but that neither of the two could hold, and the hybrid hasn't tested any other charge. The valence-band top is the perfect cell's highest level, moved by r²SCAN's step from its k-point to the true top, and the gap of 2.0 eV is HSE06's by our DFT code.", "As the Fermi level rises through the gap, the defect's charge goes from +1 to 0. (+1/0) lies 1.53 eV above the valence-band top and 0.47 eV below the conduction-band bottom. No negative state was found to be stable in the gap.", "Counting from the valence-band top, the study from r²SCAN+rVV10's energies, in the same gap, has (+1/0) at 1.42 eV.", "At a charge of +1, it has 5 Se at 2.66 to 2.83 Å and 2 S at 2.67 to 2.73 Å, where Sc had 5 Se at 2.67 to 2.91 Å and 2 S at 2.68 to 2.73 Å. At a charge of 0, with one unpaired electron and 59% of the atoms' spin on one Zr, it has 2 S at 2.67 to 2.73 Å and 5 Se at 2.70 to 2.85 Å, where Sc had 5 Se at 2.67 to 2.91 Å and 2 S at 2.68 to 2.73 Å.", "Where Zr has a partly filled d or f shell, its levels are less sure, since its structures and spins come from semilocal functionals, and a hybrid too can misplace such a shell. At a charge of −1 the extra electrons spread widely from each of the search's usual starting structures that settled in PBEsol, whose conduction band lies too low. So four distorted starting structures were relaxed again at a k-point where that band lies 0.22 eV higher. The lowest structure that kept those electrons localised gave no such state back at the usual k-point, with its atoms held. A DX centre isn't ruled out."], "on_the_method": {"known_error": "Twenty donors' levels were 0.13 eV from measured ones on average, but the eight deeper than 0.1 eV were 0.3 off and the worst 1.2."}}, "run_times": {"this_property": ["Our DFT code, r²SCAN single point (12 atoms, 36 k-points): 13 s on 4 vCPUs (AMD EPYC).", "Our DFT code, r²SCAN single point (12 atoms, 144 k-points): 13 s on 16 vCPUs (AMD EPYC).", "Our DFT code, r²SCAN single point with band energies (12 atoms, 36 k-points, bands at 101 k-points): 11 s on 16 vCPUs (AMD EPYC).", "Our DFT code, r²SCAN single point with band energies (12 atoms, 36 k-points, bands at 22 k-points): 18 s on 4 vCPUs (AMD EPYC).", "Our DFT code, HSE06 single point with band energies (12 atoms, 60 k-points, bands at 2 k-points): 2.8 min on 32 vCPUs (Intel Xeon).", "Our DFT code, r²SCAN single point with band energies (12 atoms, 72 k-points, bands at 4 k-points): 15 s on 4 vCPUs (AMD EPYC).", "Our DFT code, r²SCAN DFPT Γ-point phonons, permittivity and Born charges with their ground state (12 atoms, 60 k-points, further k-points of its own for the field's response): 69 s on 16 vCPUs (AMD EPYC).", "pydefect, finite-size charge corrections, 19 runs: 2 to 3 s each on 4 vCPUs, summing to 42 s.", "Its runs, timed or not, include those on the perfect crystal, and the semilocal search for the defect's structures."]}}